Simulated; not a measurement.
{"formula": "PdS2", "space_group": "Pbca", "property": "point defect", "of": {"defect": "P on S's site"}, "method": {"name": "HSE06 supercell at one k-point, with the atoms held where r²SCAN+rVV10 left them after a search in PBEsol, and corrected for its size", "program": "VASP 6.6.1, with our DFT code for the band gap and the permittivities, and pydefect 0.10.1 for the correction", "known_error": "Only two deep acceptors' levels were checked, which were 0.06 and 0.13 eV deeper than measured; those tests had no host whose gap r²SCAN closes."}, "notes": ["Only the nearest neighbours are listed, so longer bonds may be left out."], "caution": "Some of these results are doubtful; see the notes after them.", "values": {"host_band_gap_eV": 0.86, "stable_charges": [0, -1], "transition_levels": [{"charges": "0/-1", "above_valence_band_eV": null, "below_conduction_band_eV": null}]}, "structure": {"cell": {"a": 5.479, "b": 5.562, "c": 7.511}, "sites": [["Pd", "4a", 0, 0, 0], ["S", "8c", 0.1049, 0.1104, 0.4175]], "relaxed_in": "r²SCAN+rVV10", "starting_structure": "a measured one from the Crystallography Open Database"}, "ground_state": {"method": "r²SCAN+rVV10", "program": "our DFT code", "energy_above_hull_meV_per_atom": 0, "magnetic_order": "none"}, "notes_on_the_results": {"notes": ["Charges from +1 to −1 were calculated, in a supercell of 48 atoms whose images lie 10.8 Å apart. There, at one mean-value k-point, away from Γ, VASP relaxed six defect structures with PBEsol, and then, with r²SCAN+rVV10, the best at each charge that the defect held. A relaxation stops, often at its first step in the second functional, once it is predicted to gain under 4 meV more in the first or 8 meV in the second, and that gain is counted. One that runs out of steps may have up to 50 meV left. The size correction (after Kumagai and Oba) uses a static permittivity of 6.8 to 16.5 by axis. That permittivity may not be converged.", "VASP then ran HSE06 on two of the defect's structures and on the perfect cell, with the atoms held. Those are the states that were stable in r²SCAN or might become so, and the hybrid hasn't tested any other charge. The valence-band top is the perfect cell's highest level, moved by r²SCAN's step from its k-point to the true top, and the gap of 0.9 eV is HSE06's by our DFT code.", "A carrier is widely spread in the hybrid. In so small a cell its exchange with itself and the size correction then make its level too deep, so that isn't settled. In our tests such acceptors came out 0.15 to 0.35 eV deeper than measured.", "As the Fermi level rises through the gap, the defect's charge goes from 0 to −1. (0/−1) isn't settled, and came out 0.39 eV above the valence-band top and 0.47 eV below the conduction-band bottom. No positive state was found to be stable in the gap.", "Counting from the valence-band top, the study from r²SCAN+rVV10's energies, in the same gap, has (0/−1) shallow, about 0.063 eV from the valence-band top by a hydrogen-like model.", "At a charge of −1, it has 1 S at 2.13 Å and 2 Pd at 2.32 to 2.35 Å, where S had 1 S at 2.09 Å and 2 Pd at 2.33 Å. At a charge of 0, with one unpaired electron and 39% of the atoms' spin on three Pd and one P, it has 1 S at 2.11 Å and 2 Pd at 2.33 to 2.36 Å, where S had 1 S at 2.09 Å and 2 Pd at 2.33 Å.", "At a charge of 0 a carrier has a wide orbital, which in so small a cell gains up to 0.14 eV too much by exchange with itself, so it may be bound that much less.", "The remaining notes are on the crystal's structure and ground state.", "Learned potentials relaxed some other structures of this formula and put them higher, and DFT didn't calculate them, so one may still be lower.", "In r²SCAN+rVV10, a gap as narrow as this crystal's is often half the real one, or less."]}, "run_times": {"this_property": ["Our DFT code, r²SCAN single point, 2 runs (12 atoms): 6 s (36 k-points) and 14 s (200 k-points) on 4 vCPUs (Intel Xeon).", "Our DFT code, r²SCAN single point with band energies, 3 runs (12 atoms, 96 k-points): from 10 s (bands at 4 k-points) to 24 s (bands at 117 k-points) on 4 vCPUs (Intel Xeon 6975P-C), summing to 47 s.", "Our DFT code, r²SCAN single point with band energies (12 atoms, 96 k-points, bands at 16 k-points): 3 s on one H100 GPU.", "Our DFT code, HSE06 single point with band energies (12 atoms, 64 k-points, bands at 4 k-points): 50 s on 16 vCPUs (AMD EPYC).", "Our DFT code, HSE06 single point (12 atoms, 64 k-points): 26 s on 16 vCPUs (AMD EPYC).", "Our DFT code, r²SCAN DFPT Γ-point phonons, permittivity and Born charges with their ground state (12 atoms, 96 k-points, further k-points of its own for the field's response): 5 s on one H100 GPU.", "pydefect, finite-size charge corrections, 6 runs: 2 s each on 4 vCPUs, summing to 12 s.", "Its runs, timed or not, include those on the perfect crystal, and the semilocal search for the defect's structures."]}}